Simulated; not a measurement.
{"title": "A matched pair for the selective deposition of SiGe or Ge: Ge₂H₆, with no inhibitor, on bare Si and on Si₃N₄", "precursor": "Ge₂H₆ [digermane]", "series": ["Selective deposition: each precursor, with no inhibitor, on two surfaces. The first is bare Si(100), with buckled dimers (p(2×2)), and the second is amorphous Si₃N₄ with 4.3 NH₂ and 4.3 NH per nm²", "Selective deposition: Ge₂H₆ [digermane], with no inhibitor, on two surfaces. The first is bare Si(100), with buckled dimers (p(2×2)), and the second is each member in turn"], "method": "Plane-wave PAW DFT, on periodic slabs. Learned potentials quenched any glass and proposed the poses and paths, and r²SCAN+rVV10 refined the lowest, so it gives the structures, bond lengths and charges. The other functionals' energies are single points on those structures, with hybrids only where the slab has a gap. A lower pose or path may exist, and only a few sorts of first reaction were searched.", "known_errors": "Such calculations failed our test of whether they predict a measured selectivity. A kinetic rule, which we fixed beforehand, turned their energies into a call of growth on one surface, on the other, or with no selectivity. It was right for 22 of 50 published cases (44%), where always saying “no selectivity” is right for 25. Of the 25 selective cases it got 6 and had 3 backwards, and it called 9 of the other 25 selective. Where all the functionals agreed it was right for 19 of 38. On 24 further cases it got 11, as does that same guess. This tests the slabs, the energies and that rule together, and says nothing of any one energy's accuracy. The simpler comparisons of rates that are given here weren't tested themselves, and neither they nor the methods' agreement should be read as a forecast of whether or where a film grows. Each surface is one small, ideal patch, which is taken to stay as it is. A rate is that of the most reactive site that was found, however scarce, so a face with few such sites can seem as reactive as one with many. Steps, grain boundaries, dirt, later reactions, the precursor's decomposition in the gas and the growth of nuclei are left out, so a ratio of first steps' rates isn't a film's selectivity. This method's transition states missed our check against measurements: r²SCAN+rVV10 put 18 of 19, mostly of small molecules on silicon and metals, lower against the gas than experiments do, and was off by 0.38 eV on average (76% of their mean size, or 3.7 decades in a rate at 250 °C), and rev-vdW-DF2 by 0.30 eV (59%). A second check judged r²SCAN+rVV10's mean errors by pass marks that we fixed beforehand. Its measurements are mostly of small molecules, and its desorptions mostly of weakly bound ones, near 200 K. The 55 free-energy barriers to desorption from metals were 22% off, mostly too high, which passes, but is no better than guessing one value for all (rev-vdW-DF2 was 30% off, mostly too low, and misses). Without Au and Ag r²SCAN+rVV10's error is 32%, which would miss. The 31 on bare oxides and graphite were 18% off, which passes (rev-vdW-DF2 was 29% off, and misses). The 20 prefactors of desorption were 1.5 decades off, mostly too high, which only just passes, but is no better than guessing one value for all. The 16 free-energy barriers to a first reaction on metals were 26% off, mostly too low, which misses (rev-vdW-DF2 was 26% off, mostly too low, and misses). The 14 free-energy barriers to a layer's decomposition on metals were 51% off, mostly too high, which misses, and is no better than guessing one value for all (rev-vdW-DF2 was 50% off, and misses). The worst was four times too high, in a perfect layer that left its fragments no free site, and 3 more layers gave no value. The 10 chances that a precursor reacts at a collision were 4.2 decades off, too high in 8, which misses, and is no better than guessing one value for all (rev-vdW-DF2 was 4.0 decades off, too high in 8, and misses). About half of those references are our estimates from the dose that saturates a face, whereas the calculation is for its best site. The 12 chances that H₂ or CH₄ reacts at a collision with a metal were 1.6 decades off, too high in 12, which passes (rev-vdW-DF2 was 1.0 decades off, too high in 10, and passes). The 43 full layers' densities were 27% off, which misses. On metals the outcome was right for 42 of 43 molecules that react on heating, and 18 of 27 that leave whole, which misses. Another 5 of its slowest cases hadn't ended. No rate was checked for a precursor of Mo, Ru or Hf, on a native oxide, or for any precursor on a layer. The Si₃N₄ slab isn't in its lowest form. The values here count from the slab as it was prepared, unless they say otherwise.", "definitions": "Energies are electronic ones, in eV, with no zero-point term. A binding energy, a top and a reaction energy count from the surface and the molecule apart, and are negative where they lie lower. A reaction's top is its highest saddle, or what stands in for one, and its products may lie higher still. Its barrier is that top above the whole molecule's bound state, as it's given. No barrier was searched between that state and the gas or a path's start, so the desorption barrier is taken as the binding's size. A reaction's values are those of the site where its path was followed, and its product may lie lower at another. A table of the fastest reaction's rates takes each method's own fastest at each temperature. A star marks what is bound to the surface, and ·H a molecule or ligand that has taken up a hydrogen.", "rates": {"about": "Rates are by transition-state theory, from each named method's energies on r²SCAN+rVV10's structures, with a value for each temperature. The spread is the range of the methods' logarithms. rev-vdW-DF2 and optB88-vdW are close kin, so their agreement shows little. Gases are ideal, with their translation, rigid rotation, symmetry number and spin. Calculated vibrations are r²SCAN+rVV10's harmonic ones, of the whole molecule and of the surface's light atoms that it engages. A small imaginary one counts as real, and any under 50 cm⁻¹ is raised to that. Estimated vibrations come from a rule of ours, which turns a gas's rigid motions into soft vibrations and is fitted to calculated ones, so their prefactors are only typical ones. On 919 calculated states, most of them outside that fit, it misses the free energy's thermal part by 12% on average (about 13-fold in a rate at 280 °C), and by far more with bulky ligands, so it's shifted to match a like calculated state where there is one. Every site is taken to cover 0.2 nm², to match the calculated one, to ignore its neighbours and to trap each molecule that strikes it while it's empty. Desorption follows from that by detailed balance. “At once” marks a constant over kT/h, about 10¹³ s⁻¹, where this theory fails and no spread is given. A reaction's rate is how fast an unreacted site is converted for good, if that were its only reaction. A product can fall back until its by-product leaves, or until a further step uses it up, which is assumed to take a second. Only the time that a site spends unreacted is counted, so a rate can exceed that step's. The rate includes the wait for a molecule, so it can't exceed the collisions, and methods that all reach that limit may still differ on the barrier. Tunnelling, other conformers and a weakly bound molecule's free gliding are left out, so the spread isn't the whole error. These are single steps on an ideal face, and not rates of growth.", "celsius": [400, 500, 600], "pressures_Pa": {"precursor": 10}}, "surfaces": {"bare Si": {"is": "bare Si(100), with buckled dimers (p(2×2))", "note": "The p(2×2) buckling stands in for the real face's closely related c(4×2).", "slab's_band_edges_from_the_vacuum_eV": {"r²SCAN+rVV10": {"highest_filled": -5.35, "lowest_empty": -4.9}, "HSE06-D3(BJ)": {"highest_filled": -5.51, "lowest_empty": -4.7}}}, "Si₃N₄": {"is": "amorphous Si₃N₄ with 4.3 NH₂ and 4.3 NH per nm²", "note": "This is one patch of 1.2 nm² of one glass, whose sites differ from each other and from other patches'. Its top has tetrahedra that share an edge, which may be unusually reactive.", "slab's_band_edges_from_the_vacuum_eV": {"r²SCAN+rVV10": {"highest_filled": -4.53, "lowest_empty": -0.76}, "HSE06-D3(BJ)": {"highest_filled": -5.15, "lowest_empty": -0.75}}}}, "precursor_on_the_clean_surfaces": {"bare Si": {"cell": "1.18 nm², 72 atoms before the gas, 2×2 k-points and 510 eV", "doubts": ["Scissions were searched for within a row of dimers. One across the trough between two rows is given only if a pose fell that way, and its top might be lower, as one molecule's was by 0.25 eV."], "whole_molecule": {"held_by": "one of its H, which bridges to the face's Si", "shortest_distances_Å": {"its H to the face's Si": 1.76}, "its_most_stretched_bond": "Ge–H, by 6%", "binding_energy_eV": {"r²SCAN+rVV10": -0.71, "rev-vdW-DF2": -0.67, "optB88-vdW": -0.77, "HSE06-D3(BJ)": -0.92, "spread": "0.25 eV (35%)"}, "vibrations": "calculated", "desorption": {"log10_prefactor_per_second_at_500_C": 15.6, "log10_rate_constant_per_second": {"r²SCAN+rVV10": [11.4, 11.9, 12.3], "rev-vdW-DF2": [11.6, 12.2, 12.6], "optB88-vdW": [10.9, 11.6, 12.0], "HSE06-D3(BJ)": [9.8, 10.6, 11.1], "spread": [1.8, 1.6, 1.5]}}}, "fastest_reaction_by_r²SCAN+rVV10_at_500_C": {"equation": "Ge₂H₆ → GeH₂(GeH₃)* + H*", "sort": "scission of its Ge–H bond", "lengths_at_its_top_Å": {"Ge–H, parting": 1.65, "Ge–Si, forming": 3.18, "H–Si, forming": 1.87}, "barrier_eV": {"r²SCAN+rVV10": 0.19, "rev-vdW-DF2": 0.2, "optB88-vdW": 0.23, "HSE06-D3(BJ)": 0.28, "spread": "0.09 eV (47%)"}, "top_eV": {"r²SCAN+rVV10": -0.52, "rev-vdW-DF2": -0.47, "optB88-vdW": -0.53, "HSE06-D3(BJ)": -0.64, "spread": "0.17 eV (33%)"}, "reaction_energy_eV": {"rev-vdW-DF2": -2.25, "optB88-vdW": -2.36, "HSE06-D3(BJ)": -2.56}, "vibrations": "calculated and estimated", "log10_prefactor_per_second_at_500_C": 14.1}, "other_reactions": [{"equation": "Ge₂H₆ → GeH₃* + GeH₃* (one of its paths)", "r²SCAN+rVV10": {"reaction_energy_eV": -2.58}, "notes_on_the_results": {"doubts": ["No path was found."]}}, {"equation": "Ge₂H₆ → GeH₃* + GeH₃* (one of its paths)", "doubts": ["Some of these results are doubtful; see the notes after them."], "r²SCAN+rVV10": {"top_eV": 0.0, "reaction_energy_eV": -2.58}, "notes_on_the_results": {"doubts": ["Another proposed path, which might be lower, came to nothing in DFT.", "Its reaction energy is that of a lower form of the product, to which no way was calculated."]}}]}, "Si₃N₄": {"cell": "1.16 nm², 105 atoms before the gas, 1×1 k-points and 510 eV", "whole_molecule": {"held_by": "no bond or hydrogen bond, going by distances", "shortest_distances_Å": {"its Ge to the face's N": 3.33}, "bader_charge_of_the_bound_molecule_e": 0.0, "binding_energy_eV": {"r²SCAN+rVV10": -0.5, "rev-vdW-DF2": -0.42, "optB88-vdW": -0.56, "HSE06-D3(BJ)": -0.66, "ωB97M-V": -0.57, "spread": "0.24 eV (48%)"}, "vibrations": "calculated", "desorption": {"log10_rate_constant_per_second": {"r²SCAN+rVV10": [13.1, "at once", "at once"], "rev-vdW-DF2": ["at once", "at once", "at once"], "optB88-vdW": [12.7, 13.0, "at once"], "HSE06-D3(BJ)": [11.9, 12.4, 12.7], "ωB97M-V": [12.6, 13.0, 13.3]}}}, "fastest_reaction_by_r²SCAN+rVV10_at_500_C": {"equation": "N–H* + Ge₂H₆ → N–GeH₃* + GeH₄", "sort": "exchange of its GeH₃ with the face's N–H", "lengths_at_its_top_Å": {"N–H, parting": 1.03, "Ge–Ge, parting": 2.91, "H–Ge, forming": 2.81, "Ge–N, forming": 1.99}, "barrier_eV": {"r²SCAN+rVV10": 1.52, "rev-vdW-DF2": 1.38, "optB88-vdW": 1.4, "HSE06-D3(BJ)": 1.47, "ωB97M-V": 1.59, "spread": "0.21 eV (14%)"}, "top_eV": {"r²SCAN+rVV10": 1.02, "rev-vdW-DF2": 0.96, "optB88-vdW": 0.84, "HSE06-D3(BJ)": 0.81, "ωB97M-V": 1.03, "spread": "0.22 eV (22%)"}, "reaction_energy_with_the_by_product_in_the_gas_eV": {"r²SCAN+rVV10": 0.11, "rev-vdW-DF2": 0.11, "optB88-vdW": 0.04, "HSE06-D3(BJ)": 0.04, "ωB97M-V": 0.03, "spread": "0.08 eV (73%)"}, "desorption_barrier_of_the_by_product_eV": {"r²SCAN+rVV10": 0.3, "rev-vdW-DF2": 0.26, "optB88-vdW": 0.37, "HSE06-D3(BJ)": 0.41, "ωB97M-V": 0.38, "spread": "0.15 eV (50%)"}, "vibrations": "calculated", "log10_prefactor_per_second_at_500_C": 12.3}, "other_reactions": [{"equation": "Ge₂H₆ → Ge₂H₅* + H*, with the H going to the face's N, opening one of the face's Si–N bonds", "r²SCAN+rVV10": {"top_eV": 0.35, "reaction_energy_eV": -0.07}, "notes_on_the_results": {"doubts": ["At 500 °C its product mostly falls back."]}}, {"equation": "N–H* + Ge₂H₆ → N–GeH₂(GeH₃)* + H₂", "r²SCAN+rVV10": {"top_eV": 1.43, "reaction_energy_with_the_by_product_in_the_gas_eV": -0.04}}]}}, "comparison": {"about": "These are calculated steps on ideal slabs, and no forecast of whether or where a film grows, even where the methods agree. A rule that we built on such steps called 22 of 50 published cases of selective deposition rightly (44%), where always saying “no selectivity” gets 25. What follows comes from the same states as the rates above. The precursor's uptake is how often an empty site gains it for at least a second. Where the bound molecule stays that long, every collision is assumed to count, less any that a calculated saddle before that state turns back. Otherwise it's the collisions times the chance of its likeliest reaction that leaves its central atom there. It has a range where a product can fall back or carry that atom off, or where the whole molecule, if it ignored its neighbours, would fill most sites but leaves within a second, as the further step that uses that state up takes a second or no time. Where r²SCAN+rVV10 has a by-product leave within that second, its calculated exit is the further step, and gives no range.", "log10_of_the_precursor's_uptake_on_bare Si_over_that_on_Si₃N₄": {"r²SCAN+rVV10": ["5.9 to 11.7", "5.3 to 10.4", "3.8 to 9.6"], "rev-vdW-DF2": ["5.5 to 11.2", "4.1 to 9.2", "2.3 to 9.2"], "optB88-vdW": ["4.9 to 10.3", "4.1 to 9.0", "2.4 to 8.6"], "HSE06-D3(BJ)": ["4.6 to 10.1", "4.3 to 9.2", "3.2 to 7.6"], "spread": [1.6, 1.4, 2.0]}, "at_500_C": "By r²SCAN+rVV10, on bare Si the precursor is taken up by reacting (Ge₂H₆ → GeH₂(GeH₃)* + H*), at about 10^4 s⁻¹. On Si₃N₄ the precursor is taken up by reacting (N–H* + Ge₂H₆ → N–GeH₃* + GeH₄), at about 10^-6 s⁻¹, or at about 10^-1 s⁻¹ if the product of another path (Ge₂H₆ → Ge₂H₅* + H*, with the H going to the face's N, opening one of the face's Si–N bonds), which can fall back, is used up at once. Its calculated uptake is at least tenfold faster on bare Si by all 4 methods."}, "run_times": {"about": "Measured hours of all the calculations that this pair draws on, most of which other records share. A card is a GPU.", "programs": ["dft", "dft", "PET-MAD-S 1.6.0", "simple-dftd3 1.7"], "r²SCAN+rVV10": {"core_hours": 143.04}, "rev-vdW-DF2": {"core_hours": 10.39}, "optB88-vdW": {"core_hours": 6.67}, "HSE06-D3(BJ)": {"core_hours": 34.44}, "ωB97M-V": {"core_hours": 41.3, "card_hours": 0.01}, "searches, and other runs": {"core_hours": 219.08, "card_hours": 0.19}}}